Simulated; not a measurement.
{"material": "amorphous Al₅₈B₄₂ oxynitride with 24% N", "family": "silicate glasses and oxynitrides", "design": {"base": "B", "second": "Al", "second_percent": 58, "third": null, "third_percent": 0, "fourth": null, "fourth_percent": 0, "nitrogen": 24}, "nominal_atomic_percent": {"Al": 24.79, "B": 17.95, "N": 13.74, "O": 43.51}, "method": "One cell of this glass, which learned potentials quenched from the melt and DFT then relaxed. One cell's values scatter about the glass's. Springs kept the hot anions from pairing. So fast a quench leaves more disorder than a real glass has, and the composition may really crystallise or unmix. VASP then calculated the cells in r²SCAN+rVV10 at one k-point, without spin. A cell counts as relaxed if no force is over 0.15 eV/Å. A learned potential proposes how the ions follow a strain or a field, and directions in which it slides are pinned. That can leave one cell's modulus a fifth too high. The moduli are Voigt's averages, an upper bound. Neighbours are counted within 1.32 times the cation's usual distance to its three nearest anions, and their means are over the cations. The mean bond length averages each kind of bond's median. The formation energy is from the elements' crystals and molecules, whose runs had their own cutoff and k-meshes, with no correction. The electrons' responses are plain r²SCAN's. The spectrum is of independent electrons on a finer mesh, with the empty bands raised by HSE06's shift. Tauc's line is fitted where α is 30,000 to 200,000 per cm, and no gap is given where it ends well below the cells' lowest transitions. The index is at 633 nm, from ε∞ in a finite field, with that spectrum's dispersion.", "check_against_measurements": {"summary": "Against measurements on dense films and bulk glasses of oxides and oxynitrides, this method's mean error, and its root-mean-square error in a change, were: density 1% low and 5% (45 cases); Young's modulus 18% low and 21% (29 cases); index 1% high and 3% (34 cases); dielectric constant κ 3% low and 37% (76 cases); Tauc gap 13% low and 23% (31 cases, and 1 with no value). Over amorphous materials of all sorts, they were 1% high and 2% for 50 bond lengths, and 1% high and 13% for 53 coordination numbers. No formation energy or thermal conductivity was compared.", "properties": {"density": {"bar": "met", "least_change_taken_as_resolved": "12%"}, "Young's modulus": {"bar": "missed, with an error in a change of 21% (23% among films), against a bar of 11% and 64% for predicting no change", "least_change_taken_as_resolved": "26%"}, "refractive index": {"bar": "missed, with an error in a change of 4.1% among films, against a bar of 3.5% and 19% for predicting no change", "least_change_taken_as_resolved": "7%"}, "dielectric constant κ": {"bar": "missed, with an error in a change of 37% (45% among films), against a bar of 15% and 90% for predicting no change", "least_change_taken_as_resolved": "57%"}, "Tauc gap": {"bar": "missed, with an error in a change of 23%, against a bar of 9% and 39% for predicting no change", "least_change_taken_as_resolved": "26%"}, "mean bond length": {"bar": "missed, with an error in a change of 2.7% among films, against a bar of 2% and 22% for predicting no change", "least_change_taken_as_resolved": "4%"}, "mean coordination number": {"bar": "missed, with an error in a change of 13% (15% among films), against a bar of 10% and 69% for predicting no change", "least_change_taken_as_resolved": "17%"}}}, "atoms_in_the_cell": {"Al": 25, "B": 19, "N": 14, "O": 45}, "density_g_per_cm3": 2.742, "youngs_modulus_gpa": 132.254, "mean_coordination": 3.773, "mean_bond_length_angstrom": 1.682, "formation_energy_ev_per_atom": -2.443, "bulk_modulus_gpa": 105.521, "shear_modulus_gpa": 51.217, "failures": [], "structure_from_the_learned_potential": {"cubic_cell_side_angstrom": 10.302, "positions_angstrom": {"Al": [[7.66, 2.374, 8.57], [3.583, 0.998, 7.36], [2.855, 3.448, 0.702], [7.395, 2.783, 6.154], [6.362, 5.675, 10.254], [1.352, 6.162, 1.05], [1.564, 8.22, 5.061], [8.648, 0.041, 6.117], [3.69, 6.011, 9.209], [7.746, 4.922, 2.447], [2.524, 2.59, 4.94], [7.425, 7.177, 7.594], [4.997, 0.847, 1.76], [5.091, 8.372, 9.423], [8.612, 7.239, 4.634], [2.079, 3.607, 7.914], [3.348, 5.446, 5.993], [5.181, 9.276, 6.576], [10.286, 2.511, 9.836], [8.005, 7.892, 1.685], [2.174, 8.913, 8.105], [0.78, 9.446, 0.833], [9.194, 5.473, 8.947], [6.054, 5.681, 5.104], [8.252, 10.257, 2.934]], "B": [[2.138, 4.501, 3.257], [5.126, 1.592, 5.235], [5.454, 3.3, 1.449], [5.207, 2.075, 9.688], [9.356, 2.53, 2.182], [6.199, 3.209, 3.793], [3.918, 7.224, 4.084], [6.788, 8.971, 4.331], [9.657, 3.704, 7.23], [3.181, 9.444, 3.281], [0.268, 8.205, 2.669], [0.021, 1.46, 4.248], [10.155, 7.497, 9.241], [6.501, 9.707, 0.784], [0.093, 6.052, 3.455], [2.018, 1.163, 9.683], [5.537, 4.428, 7.632], [9.828, 8.323, 7.047], [9.936, 9.976, 8.876]], "N": [[4.535, 2.507, 0.641], [5.055, 4.964, 6.405], [0.05, 6.35, 10.072], [6.268, 2.371, 4.884], [6.759, 0.231, 1.901], [6.067, 8.369, 7.854], [9.177, 3.536, 8.7], [9.626, 9.119, 2.056], [0.207, 7.46, 3.945], [1.856, 2.658, 9.559], [7.49, 8.097, 3.433], [9.363, 7.256, 7.995], [1.124, 5.377, 2.752], [0.441, 8.859, 9.428]], "O": [[6.588, 3.502, 7.582], [7.541, 10.172, 4.639], [9.058, 5.69, 3.581], [2.535, 4.406, 4.675], [5.559, 2.717, 2.681], [2.697, 5.242, 0.241], [8.866, 3.676, 6.143], [4.466, 1.75, 8.645], [5.182, 0.795, 6.374], [7.721, 6.206, 1.237], [6.572, 1.98, 9.808], [7.883, 1.356, 7.103], [2.683, 2.431, 6.721], [2.971, 7.078, 5.191], [1.337, 7.933, 1.738], [2.107, 9.572, 4.125], [3.957, 1.724, 4.596], [8.999, 8.485, 5.889], [6.685, 4.523, 3.856], [3.273, 7.813, 8.972], [8.315, 3.319, 2.313], [7.268, 8.674, 0.307], [4.818, 6.251, 4.021], [9.49, 9.697, 7.628], [10.277, 2.661, 1.235], [5.205, 9.827, 0.202], [6.159, 4.403, 1.183], [1.778, 0.554, 0.563], [3.76, 8.171, 3.149], [1.057, 2.268, 4.112], [2.206, 0.417, 8.538], [9.679, 0.869, 9.463], [3.663, 0.137, 2.544], [7.457, 5.858, 8.873], [10.02, 0.72, 5.308], [5.656, 8.728, 4.997], [3.442, 9.503, 6.932], [0.623, 4.093, 7.125], [2.775, 5.257, 7.724], [1.005, 8.338, 6.754], [5.075, 4.774, 8.901], [2.807, 3.662, 2.443], [9.397, 1.408, 3.118], [5.061, 6.818, 10.261], [7.459, 6.468, 5.856]]}}, "structure_relaxed_by_dft": {"cubic_cell_side_angstrom": 10.283, "positions_angstrom": {"Al": [[7.69, 2.322, 8.572], [3.573, 0.978, 7.33], [2.846, 3.44, 0.702], [7.374, 2.795, 6.157], [6.323, 5.658, 10.227], [1.368, 6.173, 1.06], [1.561, 8.215, 5.081], [8.62, 0.027, 6.086], [3.673, 6.01, 9.196], [7.718, 4.929, 2.429], [2.558, 2.607, 4.924], [7.395, 7.147, 7.587], [5.004, 0.863, 1.758], [5.049, 8.368, 9.407], [8.597, 7.192, 4.639], [2.096, 3.614, 7.879], [3.371, 5.458, 5.978], [5.164, 9.239, 6.553], [10.281, 2.536, 9.816], [7.975, 7.873, 1.699], [2.148, 8.905, 8.09], [0.767, 9.443, 0.865], [9.151, 5.48, 8.972], [6.063, 5.653, 5.092], [8.251, 0.036, 2.922]], "B": [[2.163, 4.504, 3.249], [5.142, 1.564, 5.206], [5.427, 3.296, 1.437], [5.2, 2.038, 9.665], [9.365, 2.573, 2.156], [6.205, 3.173, 3.771], [3.921, 7.213, 4.081], [6.763, 8.9, 4.288], [9.647, 3.722, 7.201], [3.18, 9.427, 3.26], [0.269, 8.216, 2.713], [0.037, 1.476, 4.253], [10.111, 7.503, 9.254], [6.516, 9.7, 0.778], [0.11, 6.023, 3.458], [2.015, 1.164, 9.645], [5.529, 4.403, 7.64], [9.78, 8.302, 7.053], [9.864, 9.986, 8.872]], "N": [[4.522, 2.499, 0.625], [5.069, 4.947, 6.409], [0.048, 6.359, 10.081], [6.299, 2.327, 4.852], [6.761, 0.245, 1.894], [6.024, 8.326, 7.843], [9.171, 3.557, 8.682], [9.603, 9.138, 2.12], [0.202, 7.433, 3.966], [1.867, 2.66, 9.522], [7.428, 7.968, 3.436], [9.326, 7.24, 8.004], [1.145, 5.369, 2.75], [0.377, 8.88, 9.449]], "O": [[6.57, 3.458, 7.598], [7.542, 10.105, 4.589], [9.053, 5.652, 3.564], [2.557, 4.417, 4.674], [5.573, 2.678, 2.654], [2.686, 5.233, 0.245], [8.839, 3.697, 6.119], [4.458, 1.664, 8.64], [5.175, 0.77, 6.347], [7.712, 6.195, 1.208], [6.568, 1.947, 9.789], [7.886, 1.356, 7.067], [2.713, 2.432, 6.702], [2.975, 7.091, 5.199], [1.322, 7.932, 1.748], [2.09, 9.541, 4.097], [3.974, 1.73, 4.567], [8.963, 8.457, 5.88], [6.684, 4.493, 3.843], [3.229, 7.813, 8.981], [8.3, 3.345, 2.18], [7.301, 8.678, 0.303], [4.796, 6.212, 4.037], [9.437, 9.684, 7.62], [0.045, 2.674, 1.242], [5.204, 9.808, 0.216], [6.114, 4.418, 1.196], [1.777, 0.549, 0.546], [3.768, 8.151, 3.131], [1.077, 2.279, 4.129], [2.168, 0.418, 8.49], [9.589, 0.924, 9.427], [3.666, 0.142, 2.531], [7.416, 5.828, 8.853], [10.007, 0.687, 5.276], [5.625, 8.707, 4.973], [3.426, 9.469, 6.911], [0.641, 4.073, 7.08], [2.782, 5.272, 7.706], [0.983, 8.328, 6.765], [5.045, 4.749, 8.91], [2.833, 3.654, 2.441], [9.368, 1.486, 3.131], [5.038, 6.819, 10.243], [7.459, 6.429, 5.868]]}}, "run_times": ["melt and quench on the learned potential PET-MAD-S 1.6 (with VASP's single points, to correct its pressure), 6 runs (96 to 103 atoms): 4,920 to 7,022 s each on 4 vCPUs (AMD EPYC).", "r²SCAN+rVV10 relaxation in VASP, 6 runs (96 to 103 atoms): 177 to 453 s each on 16 vCPUs (AMD EPYC, Intel Xeon).", "r²SCAN response to a field in VASP, 4 runs (96 to 98 atoms): 392 to 632 s each on 16 vCPUs (AMD EPYC, Intel Xeon).", "r²SCAN+rVV10 force constants in VASP, 4 runs (96 to 98 atoms): 321 to 579 s each on 16 vCPUs (AMD EPYC).", "r²SCAN+rVV10 elastic constants in VASP, 6 runs (96 to 103 atoms): 442 to 840 s each on 16 vCPUs (AMD EPYC, Intel Xeon).", "HSE06 levels in VASP, 4 runs (96 to 98 atoms): 77 to 129 s each on 16 vCPUs (AMD EPYC, Intel Xeon).", "r²SCAN optical spectrum in VASP, 4 runs (96 to 98 atoms): 283 to 598 s each on 16 vCPUs (AMD EPYC, Intel Xeon)."]}